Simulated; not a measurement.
{"property": "hyperfine couplings of a paramagnetic defect, as ESR and ENDOR would see them", "host": "wurtzite GaN", "formula": "GaN", "defect": "Al on a site of Ga next to an interstitial N", "symbol": "Al_Ga–N_i", "charge": 0, "spin_S": "1/2", "method": "Every coupling is calculated by DFT, and not measured, in the plane-wave PAW program VASP 6.6.1 (a patched build), with the tensors as in Szász, Hornos, Marsman and Gali (Phys. Rev. B 88, 075202). Each is under its method's name: the screened hybrid HSE06; DD-PBE0, an unscreened hybrid with a share of 1/ε∞ = 0.184 of exact exchange (with ε∞ from r²SCAN in our DFT code); the meta-GGA r²SCAN; or the GGA PBEsol. With less exact exchange a trapped carrier tends to spread further. The cell has 156 sites, on r²SCAN's lattice from our DFT code, with the Γ point alone, a cutoff of 405 eV and the PAW files Al_GW, Ga_d_GW and N. The starting structure and the spin came from an earlier search over sites, shapes and spins, in r²SCAN and HSE06 in our DFT code. HSE06 relaxed it at that spin, aiming at forces under 0.05 eV/Å. Each method was then made self-consistent at that one structure and spin, from HSE06's orbitals. To show the one k-point's error, which is probably smaller in the hybrids, PBEsol was also run on a 2×2×2 Monkhorst–Pack mesh. The contact term includes VASP's perturbative term for the core's polarisation at N, which VASP finds with a GGA's potential in every method. It leaves out the frozen core's polarisation at Al and Ga. The calculation is scalar-relativistic, with no spin–orbit coupling, and so has no g shift and no orbital term. It has no vibrations either. Nuclear spins, moments and abundances are from EasySpin's table, after Stone (IAEA INDC(NDS)-0658 and 0650).", "lab_check": "For nuclei other than transition-metal guests' own, the method passed its check against 73 measured couplings of 45 centres: HSE06's median error in a coupling's size was 7%, with 65 within 30%. DD-PBE0's was 7%, r²SCAN's 10% and PBEsol's 19%. HSE06's median error in 16 measured quadrupole couplings' sizes was 8%, and 58 of 71 centres had the point group of their source's model. Signs weren't checked, and many of the measured values were read from abstracts or from others' tables. Another 8 measured centres have no finished calculation.", "known_error": "In tests in HSE06 on a few centres, the largest coupling of the atom with the most spin changed by up to 7% in a cell twice as large (5 centres, in SiC, AlN, Si₃N₄ and HfO₂), by up to 3% with a higher cutoff and finer grids (9 centres), and by under 1% when relaxed further (10). In the first two of those tests, weaker couplings changed by up to 11% and 6%. All of those were at the Γ point. For five more centres in smaller cells of InGaZnO₄, In₂O₃ and ZnO, three of them at a mean-value point, the higher cutoff and finer grids changed none by over 4%. In narrower gaps the spin reaches further, and the errors are larger: for Se⁺ in Si, in PBEsol, 512 sites on a mesh changed the nearest Si's coupling by about 20%, and a weaker one by over a factor of two. Each PAW file was tested on a few small radicals or free ions, against all-electron X2C in PySCF in the same functional, with the coupling's operator by our own code. Each isotope below has VASP's error in a for the worst test with s-like spin, and for the worst with pure p or d spin, whose a comes from polarisation alone, where there was such a test. Those errors are percentages of the all-electron HSE06 value, and a positive one lies on the side away from zero. With p or d spin, much of r²SCAN's and PBEsol's difference from HSE06 in a is this error in the core's treatment, so b and the atoms' spins compare the functionals more fairly. The field gradients weren't tested in that way. Quadrupole couplings of B, Zn, Ga, Ge and In may be somewhat off. Searching 61 defects again, with three times the random moves, found a lower state at 7 of their 183 stable charges (4%).", "definitions": "Couplings are for H = S·A·I, with the state's whole spin S, and include the sign of the isotope's magnetic moment. The isotropic part a is the contact term. The axial part b is half of the dipolar principal value of largest size, so an axial tensor has a + 2b along its axis and a − b across it. At g = 2, 28.0 MHz splits a line by 1 mT. Vzz is the electric field gradient's principal value of largest size, and η is |Vxx − Vyy|/|Vzz|. In the methods other than HSE06, b and Vzz are from the principal values whose axes lie nearest to HSE06's. An atom's spin is the net spin, in electrons, of all the space that is nearer to it than to any other atom, so a vacancy's is shared among its neighbours. The parts by angular momentum are those within its PAW sphere, which misses much of a diffuse orbital and can take in some of a neighbour's. Places are in Å from the defect's middle. They and the axes are in the Cartesian frame of the primitive cell below. A small v is a vacancy.", "notes": ["The quadrupole coupling of Al may be somewhat too small, through its PAW file."], "structure_in_HSE06": {"in_words": "One Al lies on a 4-fold site of Ga, with 5 N at 1.85 to 2.15 Å. One N lies 0.74 Å from a 4-fold site of N, with 1 N at 1.36 Å, 1 Al at 1.85 Å and 1 Ga at 1.86 Å. Those two atoms are 1.85 Å apart. Of the host's other atoms, these have drawn apart: Ga–N from 1.95 to 2.92 Å.", "atoms_as_element_x_y_z_spin": ["Al 0.03 -0.05 -1.26 0.01", "N 0.61 -0.19 0.49 0.57", "N -0.64 0.24 0.77 0.26", "Ga 1.81 -1.13 1.55 0.00", "N -0.02 1.75 -1.77 0.00", "N -1.55 -0.98 -1.76 0.00", "N 1.58 -1.02 -1.84 0.01", "Ga -0.12 1.95 1.53 0.03", "N 3.29 -0.10 0.84 0.01"]}, "spin_on_all_atoms_by_element": {"HSE06": {"Al": 0.01, "Ga": 0.06, "N": 0.93}, "DD-PBE0": {"Al": 0.01, "Ga": 0.06, "N": 0.93}, "r²SCAN": {"Al": 0.01, "Ga": 0.06, "N": 0.93}, "PBEsol": {"Al": 0.01, "Ga": 0.08, "N": 0.91}, "PBEsol on the mesh": {"Al": 0.01, "Ga": 0.08, "N": 0.91}}, "isotopes": {"¹⁴N": {"I": "1", "γ/2π_MHz/T": 3.078, "Q_barn": 0.02044, "natural_abundance_percent": 99.632, "tests_on_radicals": {"with s-like spin": {"all_electron_a_in_HSE06_MHz": 127, "VASP's_error_percent": {"HSE06": 2, "r²SCAN": 13, "PBEsol": 5}}, "with pure p spin": {"all_electron_a_in_HSE06_MHz": 26.2, "VASP's_error_percent": {"HSE06": 6, "r²SCAN": 67, "PBEsol": 22}}, "VASP's_error_in_b_in_HSE06_percent": 3}}, "²⁷Al": {"I": "5/2", "γ/2π_MHz/T": 11.103, "Q_barn": 0.1466, "natural_abundance_percent": 100.0, "tests_on_radicals": {"with s-like spin": {"all_electron_a_in_HSE06_MHz": 640, "VASP's_error_percent": {"HSE06": -1, "r²SCAN": -5, "PBEsol": 0}}, "with pure p spin": {"all_electron_a_in_HSE06_MHz": -118, "VASP's_error_percent": {"HSE06": 4, "r²SCAN": 11, "PBEsol": -4}}, "VASP's_error_in_b_in_HSE06_percent": 0}}, "⁶⁹Ga": {"I": "3/2", "γ/2π_MHz/T": 10.248, "Q_barn": 0.171, "natural_abundance_percent": 60.108, "tests_on_radicals": {"with s-like spin": {"all_electron_a_in_HSE06_MHz": 1783, "VASP's_error_percent": {"HSE06": -1, "r²SCAN": -3, "PBEsol": 0}}, "with pure p spin": {"all_electron_a_in_HSE06_MHz": -310, "VASP's_error_percent": {"HSE06": 22, "r²SCAN": 31, "PBEsol": 5}}, "VASP's_error_in_b_in_HSE06_percent": -2}}}, "about_the_shells": "No symmetry was imposed on the runs. The approximate point group has those of the crystal's operations that keep the nearby atoms within 0.07 Å (0.2 Å in a flexible network, if its bonds match), and the main spins and their couplings within 15%, in HSE06 or on a mesh if one was run. Spins and tensors are averaged over it, since the supercell and its k-point often have less symmetry than the defect. Where they split like nuclei by more than that, the group found is too low. A shell is the nuclei of one element that lie about as far from the defect's middle and whose principal values match within about 5% of the largest, by symmetry or by chance. Its values are their mean, and its place, neighbours and axis are those of one of them. Only the defect's own atoms, those with the most spin and the most strongly coupled are given, and none that lies nearly as close to the defect's image in the next cell. The values are for one frozen structure, whose spin can be gathered on fewer atoms than ESR finds. A real centre that hops or tunnels between like distortions shows their average, and one on another of the host's sites may differ.", "approximate_point_group": "C1", "shells": [{"nucleus": "¹⁴N", "count": 1, "role": "the defect's own and the one with the most spin in HSE06", "place_Å": "0.61 -0.19 0.49", "neighbours": "1 N at 1.36 Å, 1 Al at 1.85 Å and 1 Ga at 1.86 Å", "spin_on_each_atom": {"HSE06": 0.57, "DD-PBE0": 0.556, "r²SCAN": 0.558, "PBEsol": 0.505, "PBEsol on the mesh": 0.505}, "spin_in_its_sphere_in_HSE06": {"s": 0.015, "p": 0.382}, "isotropic_a_MHz": {"HSE06": 22.9, "DD-PBE0": 20.0, "r²SCAN": 38.4, "PBEsol": 13.4, "PBEsol on the mesh": 13.2}, "core's_part_of_a_in_HSE06_MHz": -29.8, "axial_b_MHz": {"HSE06": 30.0, "DD-PBE0": 29.4, "r²SCAN": 30.0, "PBEsol": 26.1, "PBEsol on the mesh": 26.1}, "principal_values_in_HSE06_MHz": [83.0, -7.7, -6.45], "axis_of_b_in_HSE06": "0.38 0.86 0.34", "quadrupole_coupling_eQVzz/h_MHz": {"HSE06": -4.2, "DD-PBE0": -4.13, "r²SCAN": -4.15, "PBEsol": -3.79, "PBEsol on the mesh": -3.79}, "η_in_HSE06": 0.23}, {"nucleus": "¹⁴N", "count": 1, "role": "the defect's own", "place_Å": "-0.64 0.24 0.77", "from_the_nearest_atom_with_the_most_spin_Å": 1.36, "neighbours": "1 N at 1.36 Å, 2 Ga at 1.89 to 1.95 Å and 1 Al at 2.15 Å", "spin_on_each_atom": {"HSE06": 0.259, "DD-PBE0": 0.26, "r²SCAN": 0.255, "PBEsol": 0.26, "PBEsol on the mesh": 0.26}, "spin_in_its_sphere_in_HSE06": {"s": 0.005, "p": 0.175}, "isotropic_a_MHz": {"HSE06": 6.47, "DD-PBE0": 5.68, "r²SCAN": 15.8, "PBEsol": 4.75, "PBEsol on the mesh": 4.78}, "core's_part_of_a_in_HSE06_MHz": -14.0, "axial_b_MHz": {"HSE06": 14.8, "DD-PBE0": 14.7, "r²SCAN": 14.7, "PBEsol": 14.1, "PBEsol on the mesh": 14.1}, "principal_values_in_HSE06_MHz": [36.0, -8.74, -7.86], "axis_of_b_in_HSE06": "0.38 0.79 0.48", "quadrupole_coupling_eQVzz/h_MHz": {"HSE06": -4.39, "DD-PBE0": -4.35, "r²SCAN": -4.34, "PBEsol": -4.09, "PBEsol on the mesh": -4.07}, "η_in_HSE06": 0.41}, {"nucleus": "²⁷Al", "count": 1, "role": "the defect's own", "place_Å": "0.03 -0.05 -1.26", "from_the_nearest_atom_with_the_most_spin_Å": 1.85, "neighbours": "5 N at 1.85 to 2.15 Å", "spin_on_each_atom": {"HSE06": 0.007, "DD-PBE0": 0.008, "r²SCAN": 0.006, "PBEsol": 0.011, "PBEsol on the mesh": 0.011}, "spin_in_its_sphere_in_HSE06": {"s": -0.001, "p": -0.001, "d": 0.004}, "isotropic_a_MHz": {"HSE06": -9.6, "DD-PBE0": -8.48, "r²SCAN": -9.01, "PBEsol": -4.76, "PBEsol on the mesh": -4.68}, "axial_b_MHz": {"HSE06": 2.22, "DD-PBE0": 2.25, "r²SCAN": 2.12, "PBEsol": 2.28, "PBEsol on the mesh": 2.31}, "principal_values_in_HSE06_MHz": [-12.3, -11.4, -5.15], "axis_of_b_in_HSE06": "0.17 -0.55 0.82", "quadrupole_coupling_eQVzz/h_MHz": {"HSE06": 9.55, "DD-PBE0": 9.51, "r²SCAN": 9.32, "PBEsol": 9.33, "PBEsol on the mesh": 9.35}, "η_in_HSE06": 0.42}, {"nucleus": "⁶⁹Ga", "count": 1, "place_Å": "-0.12 1.95 1.53", "from_the_nearest_atom_with_the_most_spin_Å": 2.49, "neighbours": "4 N at 1.91 to 1.95 Å", "spin_on_each_atom": {"HSE06": 0.031, "DD-PBE0": 0.032, "r²SCAN": 0.031, "PBEsol": 0.036, "PBEsol on the mesh": 0.037}, "spin_in_its_sphere_in_HSE06": {"s": 0.009, "p": 0.023, "d": 0.013}, "isotropic_a_MHz": {"HSE06": 170, "DD-PBE0": 176, "r²SCAN": 186, "PBEsol": 197, "PBEsol on the mesh": 205}, "axial_b_MHz": {"HSE06": 19.7, "DD-PBE0": 20.1, "r²SCAN": 19.9, "PBEsol": 21.0, "PBEsol on the mesh": 20.9}, "principal_values_in_HSE06_MHz": [210, 152, 149], "axis_of_b_in_HSE06": "0.30 0.90 0.31", "quadrupole_coupling_eQVzz/h_MHz": {"HSE06": 30.9, "DD-PBE0": 31.1, "r²SCAN": 30.7, "PBEsol": 31.6, "PBEsol on the mesh": 31.5}, "η_in_HSE06": 0.49}, {"nucleus": "⁶⁹Ga", "count": 1, "place_Å": "-1.81 -1.01 1.57", "from_the_nearest_atom_with_the_most_spin_Å": 2.78, "neighbours": "4 N at 1.89 to 1.94 Å", "spin_on_each_atom": {"HSE06": 0.019, "DD-PBE0": 0.019, "r²SCAN": 0.019, "PBEsol": 0.019, "PBEsol on the mesh": 0.019}, "spin_in_its_sphere_in_HSE06": {"s": 0.005, "p": 0.015, "d": 0.007}, "isotropic_a_MHz": {"HSE06": 92.1, "DD-PBE0": 90.1, "r²SCAN": 93.4, "PBEsol": 80.5, "PBEsol on the mesh": 83.4}, "axial_b_MHz": {"HSE06": 13.0, "DD-PBE0": 12.9, "r²SCAN": 13.1, "PBEsol": 12.3, "PBEsol on the mesh": 12.1}, "principal_values_in_HSE06_MHz": [118, 79.9, 78.4], "axis_of_b_in_HSE06": "0.66 0.43 -0.61", "quadrupole_coupling_eQVzz/h_MHz": {"HSE06": 14.8, "DD-PBE0": 14.7, "r²SCAN": 14.5, "PBEsol": 14.3, "PBEsol on the mesh": 14.3}, "η_in_HSE06": 0.84}, {"nucleus": "⁶⁹Ga", "count": 1, "place_Å": "1.81 -1.13 1.55", "from_the_nearest_atom_with_the_most_spin_Å": 1.86, "neighbours": "4 N at 1.86 to 1.93 Å", "spin_on_each_atom": {"HSE06": -0.001, "DD-PBE0": 0.0, "r²SCAN": -0.002, "PBEsol": 0.002, "PBEsol on the mesh": 0.003}, "spin_in_its_sphere_in_HSE06": {"s": -0.004, "p": -0.009, "d": 0.008}, "isotropic_a_MHz": {"HSE06": -78.3, "DD-PBE0": -73.9, "r²SCAN": -84.2, "PBEsol": -65.4, "PBEsol on the mesh": -65.2}, "axial_b_MHz": {"HSE06": 2.36, "DD-PBE0": 2.38, "r²SCAN": 2.61, "PBEsol": 2.68, "PBEsol on the mesh": 2.73}, "principal_values_in_HSE06_MHz": [-82.7, -78.7, -73.6], "quadrupole_coupling_eQVzz/h_MHz": {"HSE06": 12.8, "DD-PBE0": 12.6, "r²SCAN": 12.1, "PBEsol": 12.0, "PBEsol on the mesh": 12.0}, "η_in_HSE06": 0.59}, {"nucleus": "⁶⁹Ga", "count": 1, "place_Å": "4.84 -1.01 1.49", "from_the_nearest_atom_with_the_most_spin_Å": 4.42, "neighbours": "4 N at 1.91 to 1.96 Å", "spin_on_each_atom": {"HSE06": 0.002, "DD-PBE0": 0.002, "r²SCAN": 0.003, "PBEsol": 0.003, "PBEsol on the mesh": 0.003}, "spin_in_its_sphere_in_HSE06": {"s": 0.001, "p": 0.002}, "isotropic_a_MHz": {"HSE06": 12.3, "DD-PBE0": 13.4, "r²SCAN": 15.3, "PBEsol": 18.7, "PBEsol on the mesh": 18.3}, "axial_b_MHz": {"HSE06": 1.34, "DD-PBE0": 1.42, "r²SCAN": 1.55, "PBEsol": 1.78, "PBEsol on the mesh": 1.84}, "principal_values_in_HSE06_MHz": [14.9, 10.9, 10.9], "axis_of_b_in_HSE06": "0.79 -0.47 0.39", "quadrupole_coupling_eQVzz/h_MHz": {"HSE06": 6.77, "DD-PBE0": 6.74, "r²SCAN": 6.7, "PBEsol": 6.55, "PBEsol on the mesh": 6.69}, "η_in_HSE06": 0.35}, {"nucleus": "⁶⁹Ga", "count": 1, "place_Å": "-1.65 4.59 1.49", "from_the_nearest_atom_with_the_most_spin_Å": 5.38, "neighbours": "4 N at 1.91 to 1.95 Å", "spin_on_each_atom": {"HSE06": 0.002, "DD-PBE0": 0.002, "r²SCAN": 0.002, "PBEsol": 0.003, "PBEsol on the mesh": 0.003}, "spin_in_its_sphere_in_HSE06": {"p": 0.001, "d": 0.001}, "isotropic_a_MHz": {"HSE06": 7.96, "DD-PBE0": 8.78, "r²SCAN": 9.86, "PBEsol": 12.3, "PBEsol on the mesh": 11.5}, "axial_b_MHz": {"HSE06": 0.98, "DD-PBE0": 1.05, "r²SCAN": 1.14, "PBEsol": 1.34, "PBEsol on the mesh": 1.35}, "principal_values_in_HSE06_MHz": [9.92, 7.09, 6.86], "axis_of_b_in_HSE06": "0.16 0.90 0.40", "quadrupole_coupling_eQVzz/h_MHz": {"HSE06": 6.41, "DD-PBE0": 6.35, "r²SCAN": 6.31, "PBEsol": 6.1, "PBEsol on the mesh": 6.15}, "η_in_HSE06": 0.05}], "agreement_between_methods": {"about": "Each is against HSE06. The overlap is 1 − Σ|s − s′|/Σ(|s| + |s′|) over all atoms, and is 1 where their spins are the same. The counts and the mean are over the shells above that have a principal value of 5 MHz or more in HSE06, and the mean is of the changes' sizes, in the principal value whose axis lies nearest to that of HSE06's largest.", "DD-PBE0": {"overlap_of_the_atoms'_spins": 0.99, "shells_with_the_same_sign_of_a": "8 of 8", "same_strongest_shell": true, "mean_change_in_the_largest_principal_value_percent": 6}, "r²SCAN": {"overlap_of_the_atoms'_spins": 0.98, "shells_with_the_same_sign_of_a": "8 of 8", "same_strongest_shell": true, "mean_change_in_the_largest_principal_value_percent": 14}, "PBEsol": {"overlap_of_the_atoms'_spins": 0.94, "shells_with_the_same_sign_of_a": "8 of 8", "same_strongest_shell": true, "mean_change_in_the_largest_principal_value_percent": 26}}, "host_crystal": {"space_group": "P6_3mc", "primitive_cell_Å": ["3.1839 0.0000 0.0000", "-1.5920 2.7574 0.0000", "0.0000 0.0000 5.1846"], "supercell_matrix": [[3, -1, 1], [-2, -3, 2], [1, -2, -2]], "nearest_image_Å": 12.6}, "run_times": ["a rough start in PBEsol or PBEsol+U, an HSE06 relaxation, and the couplings in HSE06 and then in the three other methods, and in PBEsol on a mesh, in VASP (157 atoms): 8,756 s on 32 vCPUs (AMD EPYC)."]}